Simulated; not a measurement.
{"formula": "BaTi2O5", "space_group": "C2", "property": "lattice thermal conductivity", "of": {"temperature_K": 600}, "method": {"name": "the phonons' Boltzmann equation with three-phonon, four-phonon and isotope scattering, and wave-like tunnelling between branches, on forces from r²SCAN", "program": "The DFT code, phono3py 4.13 and FourPhonon 1.3, with our own scripts for the force constants", "known_error": "In our tests near 300 K, some in PBEsol, crystals that were too anharmonic for this method or had imaginary modes came out at 0.3 to 4 times the measured value."}, "notes": ["An element's sites are numbered in the order in which the structure lists them.", "Wavevectors q are in the reciprocal axes of the conventional cell.", "The remaining notes are on the crystal's structure and ground state.", "The gap in r²SCAN is typically 20 to 30% too narrow, by our tests."], "caution": "Some of these results are doubtful; see the notes after them.", "values": {"conductivity_W_per_m_K": null}, "structure": {"cell": {"a": 16.902, "b": 3.926, "c": 9.475, "beta": 102.98}, "sites": [["Ba", "2a", 0, 0, 0], ["Ba", "4c", 0.1317, 0.9979, 0.4836], ["Ti", "4c", 0.0387, 0.4714, 0.7095], ["Ti", "4c", 0.1665, 0.5054, 0.1955], ["Ti", "4c", 0.2064, 0.5098, 0.8729], ["O", "2b", 0, 0.51, 0.5], ["O", "4c", 0.035, 0.0162, 0.7093], ["O", "4c", 0.0577, 0.5111, 0.2111], ["O", "4c", 0.1084, 0.5051, 0.9263], ["O", "4c", 0.1525, 0.5059, 0.6858], ["O", "4c", 0.1753, 0.0065, 0.1627], ["O", "4c", 0.2109, 0.5032, 0.3776], ["O", "4c", 0.2352, 0.0073, 0.8991]], "relaxed_in": "r²SCAN", "starting_structure": "a measured one from the Crystallography Open Database"}, "ground_state": {"method": "r²SCAN", "program": "dft", "energy_above_hull_meV_per_atom": 5, "magnetic_order": "none"}, "notes_on_the_results": {"notes": ["The conductivity isn't settled, since at 600 K the calculated widths of its phonons are on average 8.2% of their frequencies, and we trust this perturbation theory only up to 8%. The fitted force constants give no imaginary phonon.", "The solution itself came to 1.91 W/(m K), as a mean over directions. That and the figures below may be far off, and count as no values. In our tests, crystals that were too anharmonic mostly came out at 0.4 to 0.9 times their measured conductivities, but CuI at 4 times. The force constants were fitted to the forces in 142 randomly displaced supercells, with Born charges found by perturbation theory with r²SCAN.", "By direction, the solution came to 1.92 W/(m K) along a, 2.16 along b and 1.69 along c, and its principal values are 1.65, 1.92 and 2.16. The lowest lies 11° from the normal to a and b.", "The heat capacity is 3.01 MJ/(m³ K). In displacements as large as classical thermal motion's, the cubic forces are 21% of the harmonic ones. The strongest bonds set that figure, which says little of a loosely held atom. Over all the modes, most of which carry little heat, the phonons' widths are on average 8.2% of their frequencies. Four-phonon collisions make 15% of the scattering of those that carry the heat.", "Half of the heat is carried by phonons below 54 cm⁻¹, and nine tenths below 389, in a spectrum that reaches 888. Half is carried by free paths of over 12 nm, in modes that hold 0.32% of the heat capacity. Half is carried by phonons that are faster than 3.2 km/s, and half by those that live longer than 3.5 ps. These medians follow whichever modes still carry the heat, so more scattering can raise them.", "By frequency, in steps of 100 cm⁻¹ from zero, the shares of the heat are 72, 8, 5, 5, 3, 2 and 2%, with 3% above 700. By branch, counted from the lowest at each wavevector, the first 6 carry 22, 31, 14, 2, 1 and 1%, and the other 66 together 29%.", "These are the 8 modes with the largest shares of the heat on this mesh of 270 wavevectors, each with its number of equivalent wavevectors, its frequency, speed and lifetime, and their joint share: branch 2 at q = (0, 0, 1/5), ×2, 31 cm⁻¹, 4.0 km/s, 15 ps, 3.9%; branch 2 at q = (1/3, 0, 0), ×2, 27 cm⁻¹, 3.7 km/s, 18 ps, 3.8%; branch 2 at q = (1/3, 0, −1/5), ×2, 38 cm⁻¹, 4.2 km/s, 12 ps, 3.4%; branch 3 at q = (1/3, 0, 0), ×2, 46 cm⁻¹, 6.1 km/s, 5.8 ps, 3.3%; branch 1 at q = (0, 1/9, 0), ×2, 35 cm⁻¹, 3.4 km/s, 11 ps, 3.0%; branch 2 at q = (0, 1/9, 0), ×2, 41 cm⁻¹, 4.0 km/s, 7.2 ps, 2.8%; branch 3 at q = (1/3, 0, −1/5), ×2, 55 cm⁻¹, 5.5 km/s, 5.4 ps, 2.7%; branch 2 at q = (0, 1/9, 1/5), ×4, 45 cm⁻¹, 3.4 km/s, 6.1 ps, 2.6%. The modes nearest Γ also stand for the longer waves that the mesh misses, so their shares, and those of the lowest frequencies, depend on the mesh. The four-phonon rates are sampled at random, so the lifetime and share of a mode that is scattered mostly that way can be far off.", "It would be 10% higher without four-phonon scattering, the same with one isotope of each element, and the same by relaxation times. Tunnelling between modes gives 50% of it, or 0.95 W/(m K), which is left out of the shares of the heat above. Our own correction for the longest sound waves, which phono3py's mesh samples poorly, gives 9% of the conductivity. In grains of 100 nm, whose walls scatter every phonon, it is 1.75 W/(m K), or 92% as much. Of the heat in those grains, tunnelling aside, half is carried below 60 cm⁻¹ and nine tenths below 436, and the lowest three branches carry 61%. With the bulk crystal's tunnelling, the conductivity within such a grain is 1.72 W/(m K) along a, 2.04 along b and 1.52 along c. Tunnelling isn't calculated again for the mean values without four-phonon scattering, with one isotope of each element and in grains, but is held at 0.95 W/(m K).", "By the fitted force constants, the lowest optical mode at Γ is 74 cm⁻¹, with 84% of its kinetic energy on Ba (66% on Ba1 and 18% on Ba2) and 12% on Ti; and the lowest mode of the waves that double the cell, at the zone-boundary point q = (1, 0, 0), is 55 cm⁻¹, moving the atoms mostly along c, with 70% of its kinetic energy on Ba (48% on Ba1 and 23% on Ba2) and 25% on Ti (22% on Ti1).", "At 600 K its phonons are strongly damped. Heat then also shifts their frequencies, which is left out, and can change the value by a third or more.", "A separate calculation of its harmonic spectrum, by frozen waves, found no imaginary mode at its own wavevectors."]}, "run_times": {"this_property": ["Drawing of randomly displaced supercells: 4 s on 4 vCPUs (Intel Xeon).", "r²SCAN single point, 146 runs: from 7 s (72 atoms, 4 k-points) to 57 s (120 atoms, 2×2×2 k-mesh) on 16 vCPUs, summing to 42 min.", "r²SCAN DFPT permittivity and Born charges with their ground state (24 atoms, 36 k-points, further k-points of its own for the field's response): 31 s on 16 vCPUs (AMD EPYC).", "phono3py and FourPhonon, phonon Boltzmann transport with three-phonon scattering and randomly sampled four-phonon processes, after a fit of force constants to given forces (24 atoms, 270 three-phonon q-points): 18 min on 16 vCPUs (Intel Xeon).", "Together these used 16 vCPU-hours."]}}